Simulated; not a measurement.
{"formula": "La6NbO12", "space_group": "R-3", "property": "a calculation that gave no result", "of": {"calculation": "the phonons' Boltzmann equation", "settings": {"functional": "r2SCAN", "temperature": 300, "grain": 100}}, "method": {"name": "the phonons' Boltzmann equation, for the crystal as relaxed in r²SCAN", "program": "dft"}, "notes": ["The remaining notes are on the crystal's structure and ground state.", "Without a U, r²SCAN can turn an insulating oxide or halide with moments into a metal.", "r²SCAN can give a metal moments that are too large, or that the real one lacks, and can choose the wrong order."], "structure": {"cell": {"a": 10.327, "c": 9.919}, "sites": [["La", "18f", 0.0528, 0.2604, 0.6535], ["Nb", "3a", 0, 0, 0], ["O", "18f", 0.0392, 0.2276, 0.4041], ["O", "18f", 0.0409, 0.184, 0.8937]], "relaxed_in": "r²SCAN", "starting_structure": "a calculated one from the Alexandria database"}, "ground_state": {"method": "r²SCAN", "program": "dft", "energy_above_hull_meV_per_atom": 51, "magnetic_order": "ferromagnetic"}, "notes_on_the_results": {"notes": ["The conductivity isn't settled, since in 2 of the first 2 pairs of displaced supercells the electrons settled with other magnetic moments than the crystal's at rest. The supercells have other k-points and another smearing than the ground state, which can change a metal's moments too.", "The remaining notes are on the crystal's structure and ground state.", "The ground state's Fermi level lies less than 0.1 eV below a gap of about 3.9 eV, with 1 hole between them for every 19 atoms."]}, "run_times": {"this_calculation": ["Drawing of randomly displaced supercells: 2 s on 4 vCPUs (AMD EPYC).", "r²SCAN single point, 4 runs (spin-polarised): from 45 s (57 atoms, 3×3×3 k-mesh) to 2.2 min (95 atoms, 12 k-points) on 16 vCPUs (AMD EPYC), summing to 6.1 min.", "Together these used 98 vCPU-minutes."]}}